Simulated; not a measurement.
{"formula": "CsKCo2Cl8", "space_group": "P-1", "property": "band gap", "method": {"name": "HSE06, without phonons or spin–orbit coupling", "program": "dft", "known_error": "In our tests on 44 magnetic insulators of 3d metals, HSE06 missed the measured gap, mostly an edge of absorption, by 0.7 eV on average, and was usually too wide."}, "notes": ["Whether the gap is direct is judged in the zone of the magnetic cell, which is twice as large as the crystal's primitive cell and folds its bands.", "Excitations within a partly filled d shell can absorb light far below this gap.", "The remaining notes are on the crystal's structure and ground state.", "r²SCAN+U+rVV10 can choose the wrong magnetic order, or give one to a crystal that really has none.", "With a U, an order of the d orbitals can distort a crystal far more than it really does."], "values": {"band_gap_eV": 2.55, "gap_type": "indirect, but nearly direct", "least_direct_gap_eV": 2.57, "sizes_of_the_largest_moments_within_atomic_spheres_μB": {"Co": 2.93, "Cl": 0.17}}, "structure": {"cell": {"a": 6.569, "b": 6.634, "c": 10.027, "alpha": 89.94, "beta": 70.88, "gamma": 61.09}, "sites": [["Cs", "1a", 0, 0, 0], ["K", "1g", 0, 0.5, 0.5], ["Co", "2i", 0.4929, 0.2526, 0.7675], ["Cl", "2i", 0.1182, 0.8331, 0.3133], ["Cl", "2i", 0.2641, 0.5602, 0.6928], ["Cl", "2i", 0.3276, 0.3371, 0.0011], ["Cl", "2i", 0.4984, 0.9446, 0.6871]], "relaxed_in": "r²SCAN+U+rVV10 (U = 2.3 eV on Co)", "starting_structure": "a calculated one from the Alexandria database"}, "ground_state": {"method": "r²SCAN+U+rVV10", "program": "dft", "energy_above_hull_meV_per_atom": 82, "band_gap_eV": 1.5, "magnetic_order": "antiferromagnetic"}, "notes_on_the_results": {"notes": ["The remaining notes are on the crystal's structure and ground state.", "The crystal's relaxation began in space group R-3 with 12 atoms in the primitive cell, and didn't keep that symmetry."]}, "run_times": {"this_property": ["HSE06 single point with band energies (24 atoms, 12 k-points, bands at 5 k-points, spin-polarised): 54 s on 32 vCPUs (AMD EPYC)."]}}